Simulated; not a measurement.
{"fragment": "Ru(C6H6)(chd)", "formula": "RuC12H14", "covered_by": "NH*, 12 in the cell, or 7.5 a nm²", "abbreviations": {"chd": "1,3-cyclohexadiene, C6H8", "C6H6": "benzene, C6H6"}, "face": "Ru(0001)", "about": "Part of a network of reactions for the thermal atomic layer deposition of Ru on itself. The slab was cut from the crystal at rev-vdW-DF2's lattice (a = 2.711, c = 4.276 Å), and is 6.4 Å thick, with its lowest 50% of atoms held. In rev-vdW-DF2's tests of this slab with Cl, CO and an adatom, a finer k-mesh than the energies' moved an energy of adsorption by up to 0.01 eV (0.5%), a wider cell (where the site was the same) by 0.01 eV (0.6%), and more held layers by 0.07 eV (3.3%), where the percentages are of those energies' mean size.", "method": "Plane-wave PAW DFT in our DFT code. rev-vdW-DF2 made the structures and vibrations, from starts that learned potentials proposed, and r²SCAN+rVV10, optB88-vdW and RPBE are single points on those structures. optB88-vdW is close kin to rev-vdW-DF2, so their agreement shows little. RPBE has no dispersion, so it binds large fragments too weakly, to the slab and to each other. A star marks what is adsorbed. Energies are electronic, with no zero-point energy unless they say so. PET-MAD ran with D3 dispersion. The slab is Ru100, with its lowest 50 atoms held, in a cell of 1.59 nm² by 27.5 Å, with a dipole correction. Its k-mesh is 2×2 shifted for structures and 3×3 shifted for energies, which are extrapolated from a Gaussian smearing of 0.2 eV. Each energy had a search for lower electronic states. rev-vdW-DF2's also tested for a magnet, and the other methods have spin only where it found one. In a bond or a structure the slab's atoms are marked (s) and the layer's (l), and z is from the slab's highest atom under the layer alone. Atoms count as bonded within 1.22 times the sum of their covalent radii plus 0.1 Å, and hollows of different stacking aren't told apart. Wavenumbers are with the slab held still, so by the reduced mass the stretch of a bond to one of its atoms is too low, by up to about half where that atom is much the lighter. The layer is held still too, so the stretch of a heavy atom's bond to one of its light atoms can be several times too low. The layer's copies are spectators, and whatever the equation names is added to them. Every structure has that same count, which stay whole on the slab but are arranged anew, and its energy is taken against the layer alone, as its own search arranged it, which needn't be the lowest way. What is added can squeeze the spectators into the rest of a small cell, which can cost more than on a wide face at this coverage. Only a metal atom that is added, bare or in a complex, may bond to spectators, and not if one of its ligands is their like. Any other bond to one counts as another species, and so as another step. Whether such a layer would form, or last at a process's temperature, isn't tested here.", "the_layer_alone_in_rev-vdW-DF2": {"copies_by_their_bonds": {"N to 3 Ru": 12}}, "known_errors": ["Against 9 binding energies of H, O and small molecules on Ru, Rh and Ir, derived from measurements, the mean absolute error was 0.33 eV (29% of the mean size) in rev-vdW-DF2, 0.49 (43%) in r²SCAN+rVV10, 0.33 (29%) in optB88-vdW and 0.29 (25%) in RPBE. In rev-vdW-DF2, all of them were too strong. RPBE's error is mostly that of NH₃ and two alkanes, which it binds too weakly or not at all. In rev-vdW-DF2, 7 differences between them of over 0.2 eV (0.61 on average) were 25% off, and 100% had the right sign. So rev-vdW-DF2 missed our pass mark (0.2 eV and 25%, with differences under 50% off and 85% right in sign). Trends between faces are barely tested. No measured case had a halogen, a precursor or a large ligand, or was on Mo or a compound.", "In all 26 whole reactions that were checked against tabulated enthalpies (of metal halides, carbonyls and RuO₄), all four methods put the way from the gaseous precursor to the film too far uphill, by a mean 1.6 to 1.9 eV a molecule (47% to 57% of the mean size). Their spread doesn't show this error, and how it's shared among the steps is unknown.", "That check is of clean faces. Among spectators only two values were checked, water's binding among O on Ru and CO's barrier to burning among O on Rh (with 0.44 of a layer, against the measured 0.5), and the mean absolute error was 0.18 eV (20% of the mean size) in rev-vdW-DF2, 0.33 (37%) in r²SCAN+rVV10, 0.18 (21%) in optB88-vdW and 0.27 (30%) in RPBE. These are too few for a pass.", "A lower arrangement may exist. A fragment that is no step's reactant has seldom had such a start.", "Of 161 random states and tops on covered faces, a search twice as long from another seed found one lower by over 0.1 eV for 29 (18%), by 1.12 eV at most, and only a higher one for 25. It found one for 1 of the 2 that had none.", "In 14 random cases with no spin in the narrower cells, VASP's r²SCAN+rVV10 gave the saddles' heights over their two ends within 0.008 eV of this program's on average (1.0% of their mean size), and 0.04 eV at worst."], "search": "The learned potential PET-MAD relaxed 56 starts, and then 48 changes to the lowest. The starts brought the free molecule down onto the layer or into a hole in it, or took its poses from the clean face, so a lower form may lie behind a barrier. Another learned potential relaxed the lowest again. DFT relaxed 5 of the proposed structures.", "reaction": "Ru(C6H6)(chd)(g) → Ru(C6H6)(chd)*", "its_energy_eV": {"covered": {"rev-vdW-DF2": -0.84, "r²SCAN+rVV10": -1.1, "optB88-vdW": -1.04, "RPBE": 0.32, "range": "1.42 eV, 172% of their mean size (0.26 eV without RPBE)", "signs": "differ, but only by RPBE's"}, "clean": {"rev-vdW-DF2": -1.76, "r²SCAN+rVV10": -2.15, "optB88-vdW": -1.65, "RPBE": 0.2}}, "rise_from_the_clean_face_eV": {"rev-vdW-DF2": 0.92, "r²SCAN+rVV10": 1.05, "optB88-vdW": 0.61, "RPBE": 0.12, "range": "0.93 eV, 138% of their mean size (0.44 eV without RPBE)", "signs": "agree"}, "in_rev-vdW-DF2": {"bonded": "it lies clear of the slab", "bonded_on_the_clean_face": "C to 1 Ru (×3)", "bonds_to_the_slab_Å": "none, and the nearest contact is 2.85 Å", "own_bonds_Å": {"Ru1–C2": 2.15, "Ru1–C4": 2.15, "C2–C4": 1.43, "Ru1–C6": 2.17, "C4–C6": 1.44, "C6–C8": 1.52, "C8–C11": 1.54, "Ru1–C14": 2.17, "C2–C14": 1.44, "C11–C14": 1.52, "Ru1–C16": 2.29, "Ru1–C18": 2.22, "C16–C18": 1.42, "Ru1–C20": 2.23, "C18–C20": 1.43, "Ru1–C22": 2.22, "C20–C22": 1.41, "Ru1–C24": 2.22, "C22–C24": 1.43, "Ru1–C26": 2.28, "C16–C26": 1.42, "C24–C26": 1.42}, "bader_charge_e": -0.02, "bader_charges_e": {"Ru1": 0.59, "C2": -0.13, "C4": -0.14, "C6": -0.12, "C8": 0.06, "C11": 0.06, "C14": -0.1, "C16": -0.08, "C18": -0.1, "C20": -0.08, "C22": -0.07, "C24": -0.09, "C26": -0.07}, "work_function_eV": {"the_layer_alone": 3.21, "with_it": 3.17}, "wavenumbers_cm-1": "26 32 44 48 57 62 78 112 121 150 236 304 330 358 378 400 407 420 455 520 563 597 604 611 633 777 789 808 838 844 852 860 871 896 899 907 922 938 966 981 986 992 998 1004 1012 1056 1098 1120 1123 1126 1127 1162 1220 1241 1296 1307 1311 1375 1382 1409 1411 1415 1425 1437 1452 1475 1493 2878 2894 2941 2962 2984 3008 3021 3027 3041 3059 3065 3083 3093 3104", "to_the_nearest_spectators_Å": ["H27–H(l) 2.38", "H19–H(l) 2.64", "Ru1–H(l) 2.71"], "structure_Å": "Ru1 0.00 0.00 4.73; C2 -1.82 -0.96 4.12; H3 -2.54 -0.50 3.43; C4 -0.71 -1.71 3.64; H5 -0.53 -1.84 2.56; C6 0.18 -2.17 4.67; H7 1.14 -2.58 4.34; C8 -0.37 -2.80 5.93; H9 -0.67 -3.85 5.73; H10 0.42 -2.85 6.69; C11 -1.57 -1.99 6.45; H12 -2.48 -2.62 6.52; H13 -1.38 -1.63 7.48; C14 -1.84 -0.80 5.55; H15 -2.55 -0.07 5.94; C16 1.48 1.35 3.61; H17 1.83 1.30 2.57; C18 2.13 0.61 4.63; H19 2.98 -0.03 4.38; C20 1.69 0.70 5.99; H21 2.21 0.14 6.77; C22 0.56 1.48 6.30; H23 0.18 1.51 7.32; C24 -0.15 2.15 5.26; H25 -1.06 2.71 5.49; C26 0.32 2.10 3.92; H27 -0.19 2.64 3.12; H(l) -2.38 2.85 2.20; H(l) 4.49 0.39 2.25; H(l) -0.89 0.44 2.20"}, "notes": ["Ru(C6H6)(chd)* is bound differently on the clean face (C to 1 Ru (×3)), so the two faces' values are of unlike states."], "run_times": ["a search for a fragment's layers with the learned potential PET-MAD (162 atoms): 2,599 s on 16 vCPUs (AMD EPYC).", "anneals by molecular dynamics, and relaxations with a learned potential, and not DFT (124 atoms): 93 s on one shared H100.", "relaxations with a learned potential, and not DFT, 2 runs (124 to 151 atoms): 1 to 3 s each on one shared H100.", "rev-vdW-DF2 relaxation of a slab in our DFT code, 9 runs (124 to 151 atoms): 105 to 1,935 s each on 16 vCPUs (AMD EPYC, Intel Xeon).", "rev-vdW-DF2 single point on a slab in our DFT code, with a search for lower electronic states, 3 runs (124 atoms): 66 to 900 s each on 16 vCPUs (AMD EPYC).", "a search for a fragment's poses with the learned potential PET-MAD (127 atoms): 364 s on 16 vCPUs (AMD EPYC).", "a search for a fragment's poses among spectators with the learned potential PET-MAD (151 atoms): 615 s on 16 vCPUs (AMD EPYC).", "r²SCAN+rVV10 single point on a slab in our DFT code, with a search for lower electronic states, 2 runs (124 to 151 atoms): 358 to 523 s each on 16 vCPUs (AMD EPYC).", "optB88-vdW single point on a slab in our DFT code, with a search for lower electronic states, 2 runs (124 to 151 atoms): 111 to 139 s each on 16 vCPUs (AMD EPYC).", "RPBE single point on a slab in our DFT code, with a search for lower electronic states, 2 runs (124 to 151 atoms): 78 to 156 s each on 16 vCPUs (AMD EPYC, Intel Xeon).", "a run of our DFT code that needed more memory (151 atoms): 452 s on 16 vCPUs (AMD EPYC).", "rev-vdW-DF2 single point on a slab in our DFT code, with a search for lower electronic states (151 atoms): 3,034 s on 32 vCPUs (Intel Xeon).", "rev-vdW-DF2 force constants of an adsorbate by finite differences in our DFT code, 5 runs (151 atoms): 1,767 to 4,671 s each on 16 vCPUs (AMD EPYC, Intel Xeon)."]}